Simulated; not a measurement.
{"formula": "Tl2Ni2TeO6", "space_group": "C2/m", "property": "band gap", "method": {"name": "HSE06, without phonons or spin–orbit coupling, but for the values that name the coupling", "program": "dft", "known_error": "In our tests on 44 magnetic insulators of 3d metals, HSE06 missed the measured gap, mostly an edge of absorption, by 0.7 eV on average, and was usually too wide."}, "notes": ["Whether the gap is direct is judged in the zone of the magnetic cell, which is twice as large as the crystal's primitive cell and folds its bands.", "That is with the moments along c, and is only an estimate, since a magnet's band edges may be other states in the two methods.", "The remaining notes are on the crystal's structure and ground state.", "r²SCAN+U can choose the wrong magnetic order, or give one to a crystal that really has none."], "structure": {"cell": {"a": 5.32, "b": 9.175, "c": 6.824, "beta": 107.45}, "sites": [["Tl", "4g", 0, 0.1712, 0], ["Ni", "4h", 0, 0.3334, 0.5], ["Te", "2c", 0, 0, 0.5], ["O", "4i", 0.2493, 0, 0.3402], ["O", "8j", 0.2158, 0.1559, 0.6596]], "relaxed_in": "r²SCAN+U (U = 2.4 eV on Ni)", "starting_structure": "a calculated one from the Alexandria database"}, "values": {"band_gap_eV": 1.89, "gap_type": "indirect", "least_direct_gap_eV": 2.24, "band_gap_with_spin_orbit_eV": 1.73, "sizes_of_the_largest_moments_within_atomic_spheres_μB": {"Ni": 1.71}}, "ground_state": {"method": "r²SCAN+U", "program": "dft", "energy_above_hull_meV_per_atom": 15, "band_gap_eV": 1.52, "band_gap_with_spin_orbit_eV": 1.36, "magnetic_order": "antiferromagnetic"}, "notes_on_the_results": {"notes": ["The gap with spin–orbit coupling is HSE06's, less the 0.16 eV that the coupling takes from the gap in r²SCAN+U on this structure."]}, "run_times": {"this_property": ["HSE06 single point with band energies (22 atoms, 36 k-points, bands at 7 k-points, spin-polarised): 61 s on 16 vCPUs (Intel Xeon).", "PBEsol+U single point (22 atoms, 9 k-points, spin-polarised): 5 s on 4 vCPUs (AMD EPYC).", "HSE06 single point (22 atoms, 36 k-points, spin-polarised): 44 s on 16 vCPUs (Intel Xeon).", "Together these used 28 vCPU-minutes."]}}